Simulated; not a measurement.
{"formula": "YPdPb", "space_group": "P-62m", "property": "electric field gradients and quadrupole couplings", "method": {"name": "r²SCAN", "program": "our DFT code", "known_error": "In our tests on 74 crystals, 83 quadrupole couplings of various elements lay typically 10% from the measured ones, and within 25% four times in five, though small ones can be far off."}, "notes": ["The gradients are for atoms at rest. Vzz is the tensor's principal value of largest size. A coupling is the size of eQVzz/h, for the isotope's tabulated quadrupole moment Q (Stone, IAEA, INDC(NDS)-0833, 2021). A site's number counts its element's sites in the structure's order.", "Spin–orbit coupling is left out, which can move the gradients at and beside Pb. In our tests it moved some heavy elements' by next to nothing, and Bi's in Bi₂Se₃ by over half.", "We haven't compared a gradient at Pb with measurement, so the known error doesn't cover it."], "caution": "Some of these results are doubtful; see the notes after them.", "structure": {"cell": {"a": 7.817, "c": 3.851}, "sites": [["Y", "3f", 0.3974, 0, 0], ["Pd", "1a", 0, 0, 0], ["Pd", "2d", "1/3", "2/3", 0.5], ["Pb", "3g", 0.7313, 0, 0.5]], "relaxed_in": "r²SCAN", "starting_structure": "a calculated one from the Materials Project"}, "values": {"sites": {"Y": {"Vzz_1e21_V_per_m2": -2.56, "asymmetry": 0.17}, "Pd1": {"Vzz_1e21_V_per_m2": 4.63, "asymmetry": 0.0, "Vzz_axis": "along c", "isotope": "105Pd", "quadrupole_coupling_size_MHz": 73.9, "highest_NQR_line_MHz": 22.2}, "Pd2": {"Vzz_1e21_V_per_m2": 7.45, "asymmetry": 0.0, "Vzz_axis": "along c", "isotope": "105Pd", "quadrupole_coupling_size_MHz": 119, "highest_NQR_line_MHz": 35.7}, "Pb": {"Vzz_1e21_V_per_m2": -20.7, "asymmetry": 0.23}}}, "ground_state": {"method": "r²SCAN", "program": "our DFT code", "energy_above_hull_meV_per_atom": 0, "magnetic_order": "none"}, "notes_on_the_results": {"notes": ["At Pd1, a coarser mesh of k-points changes the gradient by 6%.", "By Löwdin's projections, Pd1's d orbitals hold 9.31 electrons, and dxy + dx²−y² − (dxz + dyz)/2 − dz² is +0.03, with z along the axis of Vzz; Pd2's d orbitals hold 9.34 electrons, and dxy + dx²−y² − (dxz + dyz)/2 − dz² is −0.03, with z along the axis of Vzz. These counts move charge from anions to cations, so they compare only between sites with like neighbours, and to about 0.03 electron. A positive imbalance makes Vzz more positive, but uneven p orbitals, which aren't counted, often outweigh it.", "The gradient at Pd1 and Pd2 is what is left of large parts that cancel. In our repeats of gradients over 0.3 × 10²¹ V/m² that passed our other checks, our DFT code's and VASP's sizes differed by over a quarter at 3 of 36 sites of Pd and 12 of 55 of Pt.", "At Y and Pb, a coarser mesh of k-points may change the gradient by up to a quarter, or by 0.04 × 10²¹ V/m² where it is small."]}, "run_times": {"this_property": ["Our DFT code, r²SCAN single point with electric field gradients (9 atoms, 2,541 k-points): 29 s on 16 vCPUs (AMD EPYC).", "Our DFT code, r²SCAN single point with electric field gradients (9 atoms, 1,088 k-points): 48 s on 4 vCPUs (AMD EPYC).", "Our DFT code, r²SCAN single point (9 atoms, 637 k-points): 39 s on 4 vCPUs (AMD EPYC).", "Together these used 14 vCPU-minutes."]}}